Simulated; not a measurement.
{"formula": "KLiYF5", "space_group": "P2_1/c", "property": "point defect", "of": {"defect": "interstitial F"}, "method": {"name": "HSE06 supercell at one k-point, with the atoms held where r²SCAN left them after a search in PBEsol, and corrected for its size", "program": "VASP 6.6.1, with our DFT code for the band gap and the permittivities, and pydefect 0.10.1 for the correction"}, "notes": ["Charges from +1 to −1 were calculated, in a supercell of 96 atoms whose images lie 10.6 Å apart. There, at one mean-value k-point, away from Γ, VASP relaxed nine defect structures with PBEsol, and then, with r²SCAN, the best at each charge that the defect held. A relaxation stops, often at its first step in the second functional, once it is predicted to gain under 4 meV more in the first or 8 meV in the second, and that gain is counted. One that runs out of steps may have up to 50 meV left. The size correction (after Kumagai and Oba) uses a static permittivity of 6.5 to 6.7 by axis.", "Each charge's spin was chosen at a k-point that splits degenerate levels, and in PBEsol unless another came close there, so a higher one may be the true one. Only its likeliest places were calculated, so a lower one may have been missed. Only the nearest neighbours are listed, so longer bonds may be left out.", "The remaining notes are on the crystal's structure and ground state.", "The gap of a halide in r²SCAN is typically 25 to 35% too narrow, by our tests."], "caution": "Some of these results are doubtful; see the notes after them.", "structure": {"cell": {"a": 6.447, "b": 11.697, "c": 6.269, "beta": 113.58}, "sites": [["K", "4e", 0.0551, 0.1508, 0.0408], ["Li", "4e", 0.4394, 0.745, 0.5391], ["Y", "4e", 0.3176, 0.5026, 0.18], ["F", "4e", 0.044, 0.5095, 0.8249], ["F", "4e", 0.276, 0.6966, 0.2218], ["F", "4e", 0.2908, 0.175, 0.7834], ["F", "4e", 0.3345, 0.5331, 0.549], ["F", "4e", 0.4619, 0.1058, 0.4627]], "relaxed_in": "r²SCAN", "starting_structure": "a measured one from the Crystallography Open Database"}, "values": {"host_band_gap_eV": 9.56, "stable_charges": [1, 0, -1], "transition_levels": [{"charges": "+1/0", "above_valence_band_eV": 0.51, "below_conduction_band_eV": 9.05}, {"charges": "0/-1", "above_valence_band_eV": 2.2, "below_conduction_band_eV": 7.36}]}, "ground_state": {"method": "r²SCAN", "program": "our DFT code", "energy_above_hull_meV_per_atom": 0, "magnetic_order": "none"}, "notes_on_the_results": {"notes": ["VASP then ran HSE06 on three of the defect's structures and on the perfect cell, with the atoms held. Those are the states that were stable in r²SCAN or might become so, and the hybrid hasn't tested any other charge. The valence-band top is the perfect cell's highest level, moved by r²SCAN's step from its k-point to the true top, and the gap of 9.6 eV is HSE06's by our DFT code.", "As the Fermi level rises through the gap, the defect's charge goes from +1 to 0, then −1. (+1/0) lies 0.51 eV above the valence-band top and 9.05 eV below the conduction-band bottom. (0/−1) lies 2.20 eV above the valence-band top and 7.36 eV below the conduction-band bottom.", "Counting from the valence-band top, the study from r²SCAN's energies, in the same gap, has (+1/0) at 0.78 eV; (0/−1) at 2.30 eV.", "At a charge of −1, it has 2 Y at 2.30 to 2.33 Å, 5 F at 2.44 to 2.73 Å and 2 K at 2.53 to 2.64 Å, and one F atom has moved 0.9 Å away from it. At a charge of 0, with one unpaired electron and 94% of the atoms' spin on two F, it has 1 F at 1.93 Å. At a charge of +1, it has 2 F at 1.68 to 1.79 Å.", "At a charge of +1, HSE06 leaves a force of 1.1 eV/Å, net of any in the perfect cell, on an atom, so that state might gain up to some tenths of an eV by relaxing.", "In the study in r²SCAN, the last hole at a charge of +1 is bound hardly more deeply, if at all, than one that traps itself in the perfect crystal, which gains 2.01 eV with its self-interaction avoided. So it may belong or pass to the host, and that charge may not be stable. HSE06 often makes so wide a gap too narrow, by a few tenths of an eV or, in the widest, by over 2 eV, so levels may lie further from one edge or both than is given, and one just inside the true gap may be missed."], "on_the_method": {"known_error": "This sort of defect wasn't checked systematically, but donors' levels deeper than 0.1 eV were 0.3 eV from measured ones on average, and anion vacancies' 0.5 eV."}}, "run_times": {"this_property": ["Our DFT code, r²SCAN single point (32 atoms, 24 k-points): 24 s on 4 vCPUs (Intel Xeon).", "Our DFT code, HSE06 single point with band energies (32 atoms, 12 k-points, bands at 3 k-points): 2.0 min on 16 vCPUs (Intel Xeon).", "Our DFT code, r²SCAN single point with band energies (32 atoms, 48 k-points, bands at 4 k-points): 14 s on 16 vCPUs (Intel Xeon).", "Our DFT code, r²SCAN DFPT Γ-point phonons, permittivity and Born charges with their ground state (32 atoms, 24 k-points, further k-points of its own for the field's response): 87 s on 16 vCPUs (AMD EPYC).", "pydefect, finite-size charge corrections, 11 runs: 2 to 3 s each on 4 vCPUs (AMD EPYC), summing to 24 s.", "Its runs, timed or not, include those on the perfect crystal, and the semilocal search for the defect's structures."]}}